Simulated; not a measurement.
{"formula": "Ti4ZnAlO2", "space_group": "P-6m2", "property": "magnetic ground state among collinear orders", "method": {"name": "r²SCAN", "program": "dft", "known_error": "On metals with no moment on V to Ni or in an f shell in our tests, it told rightly whether a magnet has a net moment or is an antiferromagnet in 4 of 7, gave moments to 7 of 18 that have no magnetic order, and made weak magnets' moments several times too large. Its competing phases and elements may have used any of our builds. Put on one zero, their energies agreed within 0.13 meV per atom in nine of ten, but about one magnetic run in fifty ended in another state."}, "notes": ["The moments are spins alone, and a site's is that within a sphere whose radius is about 0.4 of its atom's shortest bond.", "A label such as Ti1 counts that element's sites, in the structure's order.", "The polarisation is averaged over about 0.1 eV.", "r²SCAN can give a metal moments that are too large, or that the real one lacks, and can choose the wrong order."], "caution": "Some of these results are doubtful; see the notes after them.", "values": {"magnetic_order": "ferromagnetic", "kind_of_order_is_decided_in_this_method": false, "net_moment_μB_per_formula_unit": 1.76, "magnetisation_T": 0.2, "site_moments_μB": {"Ti1": 0.07, "Ti2": 0.43, "Zn": 0.03, "O": 0.03}, "spin_polarisation_at_fermi_level_percent": 23, "list_of_orders": [{"order": "parallel spins", "energy_meV_per_magnetic_atom": 0}, {"order": "the ground state's order", "energy_meV_per_magnetic_atom": 1.5}, {"order": "spins opposed in 1/3 of the Ti2–Ti2 pairs at 2.91 Å, none at 4.37 Å and 2/3 at 5.04 Å", "energy_meV_per_magnetic_atom": 28}, {"order": "spins opposed in 2/3 of the Ti1–Ti1 pairs at 2.91 Å, 2/3 of the Ti2–Ti2 pairs at 2.91 Å, all of the Ti1–Ti2 pairs at 4.25 Å, all of the Ti2–Ti2 pairs at 4.37 Å and 2/3 at 5.04 Å", "energy_meV_per_magnetic_atom": 32}]}, "structure": {"cell": {"a": 2.911, "c": 13.988}, "sites": [["Ti", "2g", 0, 0, 0.3424], ["Ti", "2h", "1/3", "2/3", 0.1561], ["Zn", "1a", 0, 0, 0], ["Al", "1d", "1/3", "2/3", 0.5], ["O", "2i", "2/3", "1/3", 0.2482]], "relaxed_in": "r²SCAN", "starting_structure": "a calculated one from the Open Quantum Materials Database"}, "ground_state": {"method": "r²SCAN", "program": "dft", "energy_above_hull_meV_per_atom": 116}, "notes_on_the_results": {"notes": ["By their coarse meshes of k-points, the list's energies can be several meV off.", "The magnetic order is undecided, since the lowest states are too close to rank with confidence. One of them has opposed spins and no net moment, and the values are for another.", "This is the lowest state found from 12 collinear starts. The list's distances and energies, per magnetic atom, are from rougher runs with fewer k-points, on the structure relaxed from parallel spins. With the full k-points, and relaxed only where that promised a gain, the best other state lies within 0.1 meV per magnetic atom of it. The list leaves out further states, from +29 up. The atoms that count as magnetic here are half of the Ti."]}}